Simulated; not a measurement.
{"formula": "Ni5Sb2", "space_group": "C2/m", "property": "surface energy and work function", "of": {"face": "(1 0 0)", "terminations": ["2 Ni, with NiSb at 1.18 Å, NiSb at 1.43 Å, 2 Ni at 2.61 Å and 2 Ni at 3.06 Å beneath it as cut", "NiSb, with NiSb at 0.25 Å, 2 Ni at 1.43 Å and 2 Ni at 1.88 Å beneath it as cut"]}, "method": {"name": "r²SCAN on a slab", "program": "dft", "known_error": "In our r²SCAN tests, work functions were 0.2 eV too low on average and up to 0.7 (37 faces of 16 crystals), and five elements' mean surface energies within 21% of measurement; compounds' are untested."}, "notes": ["The slab has no spin, so any moment that Ni would take up at the face is left out.", "The surface stress is rough: in our test on one face of a metal, it went from 0.8 to 1.9 N/m with the mesh and the thickness.", "The cut breaks 24.4 Ni–Sb (2.55 to 2.62 Å) and 18.3 Ni–Ni (2.56 to 2.62 Å) bonds per nm², for the two new faces together.", "The slab's two sides differ, so its energy and stress are their means, and any pair of numbers is in the order of the terminations.", "The slab is bare and stoichiometric. A learned potential (PET-OMat) chose its cut and starting positions, from which r²SCAN relaxed it, with its middle held. A reconstruction may have been missed, and no other thickness was tried.", "The values leave out spin–orbit coupling.", "The remaining notes are on the crystal's structure and ground state.", "A measured crystal that otherwise matches it is reported with a distortion to a lower symmetry, which the calculated one lacks."], "caution": "The crystal's structure or ground state is in some doubt; see the notes after the results.", "structure": {"cell": {"a": 12.844, "b": 5.397, "c": 6.078, "beta": 117.94}, "sites": [["Ni", "4g", 0, 0.249, 0], ["Ni", "4i", 0.1036, 0, 0.4039], ["Ni", "4i", 0.3735, 0, 0.1519], ["Ni", "8j", 0.23, 0.2492, 0.2566], ["Sb", "4i", 0.1261, 0, 0.8487], ["Sb", "4i", 0.3955, 0, 0.599]], "relaxed_in": "r²SCAN", "starting_structure": "a measured one from the Crystallography Open Database", "slab": {"atoms": 28, "thickness_A": 11.3, "surface_cell": {"a": 5.4, "b": 6.08, "gamma": 90.0}}}, "values": {"mean_surface_energy_J_per_m2": 1.36, "work_function_eV": [4.38, 4.48], "mean_tensile_surface_stress_averaged_over_directions_N_per_m": 1.9, "outer_atoms_move_out_from_slab_middle_A": [{"Ni": -0.23}, {"Ni": -0.14, "Sb": 0.12}]}, "ground_state": {"method": "r²SCAN", "program": "dft", "energy_above_hull_meV_per_atom": 21, "magnetic_order": "none"}, "notes_on_the_results": {"notes": ["Another cut of this face gives 1.35 J/m².", "The remaining notes are on the crystal's structure and ground state.", "The crystal's relaxation began in space group C2 with 14 atoms in the primitive cell, and ended within 0.03 Å of the higher symmetry of space group C2/m.", "Learned potentials relaxed some other structures of this formula and put them higher, and DFT didn't calculate them, so one may still be lower."]}, "run_times": {"this_property": ["The learned potential PET-OMat, first guess at the structure, which DFT may not use (14 atoms): 8 s on 4 vCPUs (AMD EPYC).", "The learned potential PET-OMat, screening and relaxations of candidate slabs, 3 runs (at most 112 atoms): from 68 s (1 face) to 7.2 min (15 faces) on 16 vCPUs (AMD EPYC), summing to 9.7 min.", "r²SCAN relaxation in a fixed cell, 4 runs (cell with vacuum): from 27 s (28 atoms, 49 k-points, 4 steps) to 1.8 min (70 atoms, 21 k-points, 4 steps) on 16 vCPUs (AMD EPYC), summing to 4.1 min.", "r²SCAN single point, 8 runs: from 49 s (28 atoms, 121 k-points, cell with vacuum) to 2.6 min (70 atoms, 44 k-points, cell with vacuum) on 16 vCPUs (AMD EPYC), summing to 12 min.", "Together these used 6.8 vCPU-hours.", "These runs were for 4 cuts of its faces together."]}}